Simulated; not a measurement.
{"formula": "Ca(HSeO3)2·H2O", "space_group": "P-1", "property": "lattice thermal conductivity", "of": {"temperature_K": 300}, "method": {"name": "the phonons' Boltzmann equation with three-phonon, four-phonon and isotope scattering, and wave-like tunnelling between branches, on forces from r²SCAN", "program": "The DFT code, and phono3py 4.13, with our own scripts for the force constants, the four-phonon rates and the isotopes' scattering", "known_error": "In our test of r²SCAN near 300 K on 7 crystals with such strongly damped phonons, it was typically a factor of 1.4 from the measured value, and mostly too low. None of those was a metal or a magnet, or held hydrogen. Our first tests had four-phonon rates from the quartic constants alone. With this record's method, on r²SCAN's or r²SCAN+rVV10's forces from the DFT code, 68 crystals' conductivities near 300 K lay a median of 12% above their measured values, and missed them by a factor of 1.3 on average. Most of those have no molecular ion."}, "notes": ["The crystal is taken as perfectly ordered, and any mixing of its elements on one kind of site, as in a solid solution, would usually lower the conductivity, and greatly if their masses differ widely.", "The conductivity is a mean over directions, for the perfect lattice as it is at 0 K, whether or not that survives to this temperature.", "The force constants were fitted to the forces in 142 randomly displaced supercells, with Born charges found by perturbation theory with r²SCAN.", "The strongest bonds set the cubic forces' share, which says little of a loosely held atom.", "The carriers' medians are weighted by the heat that each mode carries, and that of the free path needn't be the product of the other two. These medians follow whichever modes still carry the heat, so more scattering can raise them.", "Branches are counted from the lowest at each wavevector.", "The phonons' mesh has 175 wavevectors, and a listed mode's share of the heat is that of all its equivalent wavevectors together. The modes nearest Γ also stand for the longer waves that the mesh misses, so their shares, and those of the lowest frequencies, depend on the mesh.", "Tunnelling between branches is in the conductivity, and is left out of the shares of the heat and of the medians.", "Hydrogen's zero-point motion is large, and its effect on the force constants is left out. In our test, r²SCAN gave LiH 1.5 times its measured conductivity, and NaH 3 times a pressed pellet's.", "An element's sites are numbered in the order in which the structure lists them.", "Wavevectors q are in the reciprocal axes of the conventional cell.", "The remaining notes are on the crystal's structure and ground state.", "The gap in r²SCAN is typically 20 to 30% too narrow, by our tests."], "caution": "Some of these results are doubtful; see the notes after them.", "values": {"conductivity_W_per_m_K": 1.9, "conductivity_by_axis_W_per_m_K": {"a": 1.5, "b": 2.1, "c": 2.2}, "principal_conductivities_W_per_m_K": [1.4, 1.9, 2.3], "isotopically_pure_conductivity_W_per_m_K": 1.9, "conductivity_in_100_nm_grains_W_per_m_K": 1.6, "conductivity_by_axis_within_one_100_nm_grain_W_per_m_K": {"a": 1.2, "b": 1.9, "c": 1.9}, "frequency_below_which_heat_is_carried_in_100_nm_grains_cm-1": {"50%": 48, "90%": 125}, "percent_of_heat_by_the_lowest_three_branches_in_100_nm_grains": 73, "lattice_thermal_diffusivity_mm2_per_s": 0.88, "isochoric_heat_capacity_MJ_per_m3_K": 2.15, "heat_carriers": {"median_free_path_nm": 19, "median_speed_km_per_s": 2.2, "median_lifetime_ps": 6.4, "percent_of_heat_capacity_that_carries_half_the_heat": 0.76}, "frequency_below_which_heat_is_carried_cm-1": {"50%": 47, "90%": 108}, "percent_of_heat_by_frequency_cm-1": {"0 to 20": 7, "20 to 40": 31, "40 to 60": 36, "60 to 80": 8, "80 to 100": 6, "100 to 120": 3, "120 to 140": 2, "140 to 160": 1, "160 to 180": 1, "180 to 200": 1, "over 200": 5}, "percent_of_heat_by_branch": {"1": 27, "2": 26, "3": 24, "4": 3, "5": 2, "6": 3, "7 to 84": 15}, "modes_that_carry_the_most_heat": [{"branch": 3, "at": "q = (1/7, 0, 0)", "equivalent_wavevectors": 2, "frequency_cm-1": 30, "speed_km_per_s": 3.9, "lifetime_ps": 13, "percent_of_heat": 2.8}, {"branch": 2, "at": "q = (0, 1/5, 0)", "equivalent_wavevectors": 2, "frequency_cm-1": 27, "speed_km_per_s": 2.7, "lifetime_ps": 18, "percent_of_heat": 2.8}, {"branch": 2, "at": "q = (1/7, 0, 0)", "equivalent_wavevectors": 2, "frequency_cm-1": 16, "speed_km_per_s": 2.3, "lifetime_ps": 37, "percent_of_heat": 2.8}, {"branch": 3, "at": "q = (0, 1/5, 0)", "equivalent_wavevectors": 2, "frequency_cm-1": 47, "speed_km_per_s": 4.1, "lifetime_ps": 7.3, "percent_of_heat": 2.7}, {"branch": 3, "at": "q = (0, 0, 1/5)", "equivalent_wavevectors": 2, "frequency_cm-1": 43, "speed_km_per_s": 4.0, "lifetime_ps": 7.3, "percent_of_heat": 2.4}, {"branch": 1, "at": "q = (0, 0, 1/5)", "equivalent_wavevectors": 2, "frequency_cm-1": 18, "speed_km_per_s": 2.0, "lifetime_ps": 29, "percent_of_heat": 2.4}, {"branch": 1, "at": "q = (0, 1/5, 0)", "equivalent_wavevectors": 2, "frequency_cm-1": 22, "speed_km_per_s": 2.3, "lifetime_ps": 20, "percent_of_heat": 2.3}, {"branch": 3, "at": "q = (0, 1/5, 1/5)", "equivalent_wavevectors": 2, "frequency_cm-1": 53, "speed_km_per_s": 4.0, "lifetime_ps": 6.6, "percent_of_heat": 2.3}], "heat_capacity_weighted_anharmonic_linewidth_percent_of_frequency": 4.3, "cubic_forces_at_classical_thermal_displacements_percent_of_harmonic": 18, "four_phonon_percent_of_heat_carrying_phonons_scattering": 10, "tunnelling_percent_of_conductivity": 29}, "structure": {"cell": {"a": 6.736, "b": 6.946, "c": 7.387, "alpha": 71.78, "beta": 89.44, "gamma": 88.43}, "sites": [["Ca", "2i", 0.1213, 0.2724, 0.4255], ["H", "2i", 0.0139, 0.0438, 0.1546], ["H", "2i", 0.2937, 0.7116, 0.0133], ["H", "2i", 0.3266, 0.9308, 0.8831], ["H", "2i", 0.4658, 0.7404, 0.763], ["Se", "2i", 0.1364, 0.3204, 0.9001], ["Se", "2i", 0.3438, 0.7529, 0.4617], ["O", "2i", 0.0938, 0.579, 0.1493], ["O", "2i", 0.1076, 0.1573, 0.1414], ["O", "2i", 0.1442, 0.1429, 0.7859], ["O", "2i", 0.1904, 0.9155, 0.5214], ["O", "2i", 0.2079, 0.5442, 0.543], ["O", "2i", 0.3953, 0.7989, 0.9346], ["O", "2i", 0.4731, 0.2894, 0.3549]], "relaxed_in": "r²SCAN", "starting_structure": "a calculated one from the Materials Project"}, "ground_state": {"method": "r²SCAN", "program": "dft", "energy_above_hull_meV_per_atom": 0, "magnetic_order": "none"}, "notes_on_the_results": {"notes": ["The isotopes' scattering is by Tamura's formula, with each atom's density of modes from our own sum over 11,904 wavevectors, in place of phono3py's widths.", "The four-phonon rates are our own sum of the golden rule. Beside the quartic constants, their amplitude has the cubic ones in second order, which cancel much of the quartic term where stiff bonds swing.", "Resonances, which the three-phonon rates already count, are subtracted from the four-phonon ones, and a rate that then falls below zero is set to zero.", "The direction of the lowest principal value lies 13° from a.", "The conductivity would be 9% higher without four-phonon scattering, and unchanged in the relaxation-time approximation.", "Our own correction for the longest sound waves, which phono3py's mesh samples poorly, gives 14% of the conductivity.", "The grains' walls are taken to scatter every phonon. The conductivity in grains includes 0.55 W/(m K) of tunnelling, which was calculated again with the walls' scattering added to the modes' widths. The values by axis within one grain include tunnelling.", "Tunnelling isn't calculated again for the mean values without four-phonon scattering and with one isotope of each element, but is held at 0.54 W/(m K).", "By the fitted force constants, the lowest optical mode at Γ is 72 cm⁻¹, with 61% of its kinetic energy on Se (58% on Se2) and 37% on O (15% on O7 and 12% on O6); and the lowest mode of the waves that double the cell, at q = (1/2, 0, 0), is 33 cm⁻¹, moving the atoms mostly along c, with 47% of its kinetic energy on Se (33% on Se1 and 14% on Se2), 35% on O and 17% on Ca. Under 40 cm⁻¹ the fit can be off by tens of cm⁻¹, and can hide a weak instability. A mode can be low because its atoms are heavy, so these shares needn't show which atom is held most loosely.", "At 300 K its phonons are strongly damped. Heat then also shifts their frequencies, which is left out, and can change the value by a third or more.", "A separate calculation of its harmonic spectrum, by frozen waves, found no imaginary mode at its own wavevectors."]}, "run_times": {"this_property": ["Drawing of randomly displaced supercells: 7 s on 4 vCPUs (AMD EPYC).", "r²SCAN single point, 146 runs: from 5 s (84 atoms, 4 k-points) to 45 s (140 atoms, 4 k-points) on 16 vCPUs, summing to 28 min.", "r²SCAN DFPT permittivity and Born charges with their ground state (28 atoms, 36 k-points, further k-points of its own for the field's response): 16 s on 16 vCPUs (AMD EPYC).", "phono3py and our own script, phonon Boltzmann transport with three-phonon scattering and randomly sampled four-phonon processes, after a fit of force constants to given forces (28 atoms, 175 three-phonon q-points): 34 min on 60 vCPUs (AMD EPYC).", "Together these used 42 vCPU-hours."]}}